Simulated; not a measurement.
{"formula": "Ag2Cr2VS6", "space_group": "C2/m", "property": "refractive index and optical absorption", "method": {"name": "r²SCAN by independent particles, moved to HSE06's gap, without excitons, local fields, phonons or spin–orbit coupling", "program": "dft", "known_error": "We have no test on magnets, and in our tests on 54 other crystals with direct gaps over 1.2 eV, it missed the refractive index measured below the gap by 3% on average."}, "notes": ["HSE06 can open a false gap in a magnetic chalcogenide, pnictide or intermetallic compound of V, Cr, Fe, Co or Ni that is really a metal, or make a real gap far too wide: in one of our tests three times the measured one.", "The onsets share the error of HSE06's gap. In our tests on 44 magnetic insulators of 3d metals, HSE06 missed the measured gap, mostly an edge of absorption, by 0.7 eV on average, and was usually too wide.", "Coordinates of k are in the reciprocal axes of the conventional cell.", "The remaining notes are on the crystal's structure and ground state.", "r²SCAN can choose the wrong magnetic order, or give one to a crystal that really has none."], "caution": "Some of these results are doubtful; see the notes after them.", "structure": {"cell": {"a": 14.239, "b": 10.538, "c": 5.892, "beta": 87.05}, "sites": [["Ag", "4g", 0, 0.1762, 0], ["Ag", "4h", 0, 0.3508, 0.5], ["Cr", "8j", 0.2478, 0.1585, 0.7515], ["V", "4i", 0.2445, 0, 0.2914], ["S", "4i", 0.1441, 0, 0.6049], ["S", "4i", 0.3367, 0, 0.9172], ["S", "8j", 0.1594, 0.1702, 0.1047], ["S", "8j", 0.1586, 0.3338, 0.5971]], "relaxed_in": "r²SCAN", "starting_structure": "a calculated one from the Alexandria database"}, "values": {"refractive_index_at_long_wavelengths": 3.01, "electronic_permittivity": 9.03, "refractive_index_at_589_nm": 3.1, "refractive_index_at_589_nm_by_polarisation": {"at 17° from a": 2.97, "at 14° from c": 3.16, "along b": 3.17}, "birefringence_at_long_wavelengths": 0.36, "birefringence_at_589_nm": 0.198, "abbe_number": null, "onset_of_direct_absorption_at_1_per_μm_eV": 1.36, "onset_above_band_gap_eV": 0.22, "onset_of_direct_absorption_at_10_per_μm_eV": 1.5, "direct_absorption_at_589_nm_per_μm": 10, "efficiency_of_an_ideal_solar_cell_0.5_μm_thick_by_direct_absorption_percent": 26.5}, "ground_state": {"method": "r²SCAN", "program": "dft", "energy_above_hull_meV_per_atom": 46, "magnetic_order": "ferromagnetic", "kind_of_order_is_decided_in_this_method": false}, "notes_on_the_results": {"notes": ["Every transition is moved up by 0.72 eV, which makes the least direct gap 1.35 eV, as in HSE06. The band gap in HSE06 is 1.14 eV, and without a phonon or the flip of a spin nothing is absorbed between the two.", "The transition across r²SCAN's least direct gap, at a point near k = (0.11, 0.58, −0.13), is weak: its Kane energy 2|p|²/m is 0.02 eV, as a mean over polarisations. The first transition at that point whose mean Kane energy is 1 eV or more lies 1.92 eV higher.", "Some polarisation reaches 1 per μm at 1.35 eV, and at 1.48 eV all of them do, a spread of 0.13 eV. The first polarisation lies along c and the last nearly perpendicular to the bc plane, 87° apart.", "Up to 8 eV, the mean ε₂, smoothed by 0.1 eV, has peaks of 3.9 at 1.6 eV and 9.1 at 3.5 eV.", "Light of 589 nm lies above the direct gap, so the index there is the real part of a complex one, which we haven't tested and which can change fast with the wavelength. The mean index rises by 0.3714 from 656 to 486 nm, for an Abbe number of 5.6, which doesn't count, since the crystal absorbs at or near those wavelengths.", "Sunlight (AM1.5G) offers 42.9 mA/cm² above the band gap of 1.14 eV, of which a film 500 nm thick on a mirror, with no reflection at its front, absorbs 34.2 by direct transitions. With only the radiative loss of a perfect absorber with that gap, a film's efficiency would be 26.5%. That is as uncertain as the absorption near the edge.", "The shift exceeds the gap that it corrects, so the strength of the absorption near the edge is uncertain. Where that absorption is strong, the index is uncertain too, even at long wavelengths. In a magnet one shift for all transitions is crude, and those within an ion's own shell, which colour many such crystals, are missing.", "The remaining notes are on the crystal's structure and ground state.", "The crystal's relaxation began in space group C2/m with 11 atoms in the primitive cell, and didn't keep that symmetry.", "The magnetic order is undecided, since an order that lay near or below parallel spins in rougher runs has no final run on this structure.", "Without a U, the gap in r²SCAN of a compound with moments on an open d shell can be several times too narrow."]}, "run_times": {"this_property": ["HSE06 single point with band energies (22 atoms, 16 k-points, bands at 4 k-points, spin-polarised): 2.2 min on 16 vCPUs (Intel Xeon).", "r²SCAN single point with independent-particle optics (22 atoms, 96 k-points, 24-point k-mesh for the optics, 237 bands, k·p interpolation between the k-points, spin-polarised): 1.7 min on 16 vCPUs (AMD EPYC).", "r²SCAN single point with independent-particle optics (22 atoms, 96 k-points, 1 k-point for the optics, 61 empty bands, spin-polarised): 1.7 min on 16 vCPUs (AMD EPYC).", "Together these used 89 vCPU-minutes."]}}